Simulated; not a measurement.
{"formula": "MgTe0.938O0.062", "space_group": "P6_3mc", "property": "random alloy", "of": {"alloy": "MgTe1-xOx", "x": 0.062}, "method": {"name": "r²SCAN+rVV10 on a special quasirandom cell of 96 atoms, at 0 K and without the entropy of mixing; the gap is HSE06's without spin–orbit coupling, self-consistent on one k-point, plus what a dense mesh adds in the end members, and with degenerate band edges averaged", "program": "The DFT code, and icet 4.0 for the arrangement", "known_error": "In our tests on 150 semiconductors to which it gave 1 to 4 eV, HSE06 missed the measured gap by 0.3 eV on average, and was up to about 1 eV too narrow in ionic ones."}, "notes": ["Among measured and predicted phases the hull is of MgTe (P6_3mc) and MgO (Fm-3m), and lies 8 meV per atom below the end members in this structure, from which the mixing energy is taken.", "In our tests two codes' mixing energies differed by up to 1.3 meV per atom, which here would be 0.04 eV in the interaction parameter.", "The cell holds only 3 O atoms, so it is a rough stand-in for a random alloy.", "The distances are means over each shared site's 4 nearest atoms.", "The formation energy is relative to hcp Mg, trigonal Te and O₂ molecules."], "structure": {"cell": {"a": 4.468, "c": 7.254}, "sites": [["Mg", "2b", "1/3", "2/3", 0], [{"Te": 0.938, "O": 0.062}, "2b", "1/3", "2/3", 0.3778]], "relaxed_in": "r²SCAN+rVV10", "starting_structure": "one between the relaxed MgTe and MgO, both begun in the structure of MgTe, which is a measured one from the Crystallography Open Database"}, "values": {"band_gap_eV": 2.42, "band_gap_with_spin_orbit_eV": 2.2, "gap_type": null, "bowing_at_this_x_eV": null, "end_members_gaps_in_this_structure_eV": {"MgTe": 3.38, "MgO": 5.17}, "mixing_energy_meV_per_atom": 52.2, "interaction_parameter_eV_per_shared_site": 1.781, "formation_energy_eV_per_atom": -1.094, "density_g_per_cm3": 3.84, "volume_Å3_per_atom": 31.35, "volume_above_vegards_law_percent": -0.8, "mean_nearest_neighbour_distances_Å": {"Mg–Te": 2.79, "Mg–O": 2.1}}, "ground_state": {"method": "r²SCAN+rVV10", "program": "dft", "energy_above_hull_meV_per_atom": 60}, "notes_on_the_results": {"notes": ["The conduction bottom has only 39% of its weight at Γ. So the gap is neither direct nor indirect, and may be that of an impurity level within MgTe's gap.", "The gap with spin–orbit coupling is HSE06's, less the 0.22 eV that the coupling takes from r²SCAN+rVV10's gap in this cell.", "The bowing has no value, since a band edge is unlike the end members'. Taken as they stand, the gaps would give 18.13 eV.", "The structure is the supercell's average, in MgTe's symmetry, and the atoms lie up to 0.83 Å from its sites. A learned potential took the relaxation's first steps, and DFT finished it."]}, "run_times": {"this_property": ["r²SCAN+rVV10 single point, 3 runs (4 atoms): from 4 s (75 k-points) to 5 s (320 k-points) on 4 vCPUs (Intel Xeon 6975P-C), summing to 14 s.", "r²SCAN+rVV10 relaxation (4 atoms, 75 k-points, 4 steps): 7 s on 4 vCPUs (AMD EPYC 9R45).", "r²SCAN+rVV10 single point with band energies, 2 runs (4 atoms, 75 k-points): 4 s (bands at 3 k-points) and 14 s (bands at 60 k-points) on 4 vCPUs (Intel Xeon).", "r²SCAN+rVV10+SOC single point with band energies (4 atoms, 75 k-points, bands at 9 k-points): 8 s on 4 vCPUs (Intel Xeon 6975P-C).", "r²SCAN+rVV10+SOC single point with band energies (4 atoms, 75 k-points, with a search for the band edges over many further k-points): 5 s on 16 vCPUs (AMD EPYC).", "The learned potential PET-MAD, first guess at the structure, which DFT may not use (4 atoms): 14 s on 4 vCPUs (AMD EPYC).", "r²SCAN+rVV10 single point, 4 runs (4 atoms): from 5 s (192 k-points) to 7 s (968 k-points) on 4 vCPUs (AMD EPYC), summing to 24 s.", "r²SCAN+rVV10 relaxation (4 atoms, 245 k-points, 5 steps): 6 s on 4 vCPUs (AMD EPYC).", "r²SCAN+rVV10 relaxation (96 atoms, 2×2×2 k-mesh, 5 steps): 3.0 min on 16 vCPUs (AMD EPYC).", "r²SCAN+rVV10 single point with band energies, 4 runs (4 atoms): from 4 s (24 k-points, bands at 4 k-points) to 6 s (245 k-points, bands at 125 k-points) on 4 vCPUs (AMD EPYC), summing to 20 s.", "r²SCAN+rVV10 single point with band energies (96 atoms, 1 k-point, bands at 1 k-point): 39 s on 16 vCPUs (AMD EPYC).", "The learned potential PET-MAD, relaxations of the shaken end members, with the choice of their supercell (96 atoms): 65 s on 4 vCPUs (AMD EPYC).", "HSE06 single point with band energies (4 atoms, 48 k-points, bands at 4 k-points): 11 s on 16 vCPUs (AMD EPYC).", "HSE06 single point with band energies, 3 runs (4 atoms, bands at 4 k-points): from 7 s (144 k-points) to 16 s (24 k-points) on 16 vCPUs (AMD EPYC), summing to 30 s.", "icet and the learned potential PET-MAD, search for a special quasirandom structure, and its relaxation to start DFT from (96 atoms): 93 s on 4 vCPUs (AMD EPYC).", "r²SCAN+rVV10+SOC single point with band energies, 2 runs (4 atoms, 24 k-points, bands at 4 k-points): 6 to 8 s each on 4 vCPUs (AMD EPYC).", "r²SCAN+rVV10+SOC single point with band energies (96 atoms, 1 k-point, bands at 1 k-point): 2.0 min on 16 vCPUs (AMD EPYC).", "HSE06 single point with unfolded bands (96 atoms, 1 k-point, bands at 1 k-point): 33 min on 32 vCPUs (AMD EPYC).", "Together these used 19 vCPU-hours.", "Of these, the runs added for a random alloy's supercell (methods run: r²SCAN+rVV10, a learned potential, HSE06, r²SCAN+rVV10+SOC) used 19 vCPU-hours.", "A calculation may also rest on runs that weren't added for it.", "Its runs, timed or not, include those on its pure end members."]}}